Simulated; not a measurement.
{"step": "Si–H + H in a bond of the channel → bare Si + H₂, in a cell of charge +1", "site": "a dangling bond on Si, backed by two Si and one O", "place": "0.6 Å into the Si from interface 2, the lower (001) face of Si under HfO₂", "stack": "HfO₂ on Si(001)", "series": ["H that takes the H off one passivated site (at H122, a dangling bond on Si, backed by two Si and one O) in a stack of HfO₂ on Si(001), by that H", "the step X–H + H in a bond of the channel → bare X + H₂, in a cell of charge +1 (X is the site's own atom), at the dangling bonds in a stack of HfO₂ on Si(001)"], "model": "The clean cell has 237 atoms and is 10.9 × 10.9 Å in the plane. It repeats 17 Å of Si and 14 Å of amorphous HfO₂, with no vacuum. The cell is a periodic stack of 17 Å of Si(001), at its own r²SCAN lattice in the plane, and 14 Å of amorphous HfO₂, of about 10.0 g/cm³. The channel's two faces have 24 Si–O and 4 Si–H bonds, and 2 Si–Si between their own atoms. The film has just enough oxygen to close every shell. The learned potentials NEP89 and PET-MAD melted the film and cooled it over about 160 ps, with restraints that kept the faces' chosen bonds, the layers and a small dipole, and kept it from crystallising. It was chosen from several such quenches for a clean gap and a weak field in the channel, in r²SCAN. r²SCAN made and undid 24 defects in it, to let it settle, and relaxed its atoms and its period. A real interface has many local structures, and this is only one model.", "method": "Plane-wave PAW DFT in our DFT code, with waves that fade out about a cutoff of 510 eV and end at 561, the one k-point (¼, ¼, ¼) and 0.01 eV of Gaussian smearing. A model of springs sketched routes for this step, with its possible partners and the sides from which they meet. A learned potential followed those, and proposed 4 routes. The meta-GGA r²SCAN took a single point at each one's top, and relaxed the ends of each, with all atoms free in a fixed lattice. It ran a climbing-image nudged elastic band of five inner images on 3 of them, and the one with about the lowest top is given, with a preference for the named bonds and for low ends. The screened hybrid HSE06 then relaxed that route's ends and band again. The values in the double range-separated hybrid HISS are single points on HSE06's structures. A charge's periodic images are removed by this study's own solution of Komsa and Pasquarello's model for layered dielectrics. A band edge is the bulk's in the same functional, lined up by the potential in its layer. Every functional's start, top and end were solved with a search for lower electronic states. This is one step at one site of one model, and another mechanism can be lower. The energies have no vibrations, tunnelling or temperature.", "known_errors": "Against 10 measured activation energies of H₂'s reaction with dangling bonds and of the H's loss, with zero-point terms, HSE06 was 0.35 eV off on average (16% of their size). That missed our marks, but beat predicting no change between like cases. The others' mean misses were: HISS 0.36 eV (17%), r²SCAN 0.39 eV (18%). At the Si and Ge of a channel, its barriers counted from H₂ in the gas were on average 0.33 eV too low (21%), and its energies to free an H atom 0.48 eV too high (18%). Some of the measured barriers count from H₂ dissolved in the oxide, which could move that first error by 0.1 eV (6%) either way. Those are all in Si, SiGe, SiC or SiO₂, and no other material's, passivant's or step's energy was checked. This stack's HSE06 barrier for holes from Si into amorphous HfO₂, as a mean over its interfaces, is 0.20 eV (8%) under the median of 6 laboratories' measurements, which span 0.6 eV. This stack's HSE06 barrier for electrons from the valence edge of Si into amorphous HfO₂, as a mean over its interfaces, is 0.07 eV (2%) under one laboratory's measurement. In 162 cases drawn at random, a wider search from another seed found a top over 0.1 eV lower in r²SCAN for 11, by up to 1.05 eV (65% of its barrier). In 124 cases, VASP's r²SCAN barrier on the same structures differed by 0.01 eV on average (0.9%). A site alone was relaxed once from the clean stack's structure, with no search for lower forms. ", "conventions": "The reaction energy is the end's less the start's. Each is this route's own local minimum, with the reactants or the products side by side, and their lowest form can lie well under it. Atoms keep their numbers in the clean stack, but for added ones and the site's own H, which follow those, and z runs across the layers. Each near atom is given in one periodic image, so a bond may cross the cell's edge. An IAO charge is an atom's charge in our DFT code's intrinsic atomic orbitals. This thin cell's gap is wider than the bulk's, so it can hold a carrier on atoms that it would leave in a thick layer.", "bonds_in_HSE06": {"broken": ["Si4–H238", "Si4–H239", "Si12–H239"], "formed": ["Si4–Si12", "H238–H239"]}, "barrier_eV": {"HSE06": 1.08, "HISS": 1.26, "r²SCAN": 1.05}, "reverse_barrier_eV": {"HSE06": 0.74, "HISS": 0.82, "r²SCAN": 0.68}, "reaction_energy_eV": {"HSE06": 0.34, "HISS": 0.44, "r²SCAN": 0.37}, "eV over the neutral dangling bond alone, H₂ in the gas and a hole at the valence edge of Si": {"start": {"HSE06": -0.66, "HISS": -0.95, "r²SCAN": -0.4}, "top": {"HSE06": 0.42, "HISS": 0.31, "r²SCAN": 0.65}, "end": {"HSE06": -0.32, "HISS": -0.51, "r²SCAN": -0.03}}, "agreement_of_the_functionals": {"spread_of_the_barrier": "0.21 eV, or 19% of HSE06's barrier", "all_give_the_reaction_energy_one_sign": true}, "paths": {"HSE06": {"distance_along_it_angstrom": [0.0, 0.47, 0.97, 1.52, 2.11, 2.68, 3.01], "uncorrected_energy_eV": [0.0, 0.04, 0.32, 1.08, 0.53, 0.36, 0.34], "lengths_angstrom": {"Si4–Si12": [2.98, 2.9, 2.61, 2.39, 2.29, 2.29, 2.29], "Si4–H238": [1.48, 1.48, 1.48, 1.61, 1.95, 2.08, 2.14], "Si4–H239": [1.6, 1.63, 1.67, 1.61, 1.88, 2.14, 2.25], "Si5–H239": [3.19, 2.9, 2.72, 2.95, 3.26, 3.61, 3.84], "Si12–H239": [1.61, 1.58, 1.6, 2.0, 2.58, 3.04, 3.25], "H238–H239": [2.21, 2.1, 1.74, 1.12, 0.78, 0.77, 0.77]}}, "r²SCAN": {"distance_along_it_angstrom": [0.0, 0.56, 1.1, 1.62, 2.1, 2.66, 3.11], "uncorrected_energy_eV": [0.0, 0.05, 0.38, 1.04, 0.63, 0.42, 0.37], "lengths_angstrom": {"Si4–Si12": [3.0, 2.9, 2.57, 2.39, 2.3, 2.28, 2.28], "Si4–H238": [1.48, 1.48, 1.49, 1.61, 1.9, 2.07, 2.18], "Si4–H239": [1.6, 1.64, 1.69, 1.62, 1.83, 2.11, 2.34], "Si5–H239": [3.2, 2.86, 2.69, 2.94, 3.19, 3.52, 3.81], "Si12–H239": [1.6, 1.59, 1.63, 2.03, 2.5, 2.97, 3.3], "H238–H239": [2.23, 2.11, 1.71, 1.11, 0.79, 0.77, 0.76]}}}, "hydrogen's_vibrations_in_r²SCAN": {"moving_atoms_with_all_others_held": ["H238", "H239"], "harmonic_modes_per_cm": {"start": [352, 644, 736, 1030, 1943, 2207], "top": ["1151i", 483, 681, 946, 1663, 1757], "end": [216, 269, 396, 454, 577, 4033]}, "zero_point_energy_to_add_eV": {"barrier": {"H": -0.086, "D": -0.061}, "reverse_barrier": {"H": -0.026, "D": -0.018}, "reaction_energy": {"H": -0.06, "D": -0.042}}}, "rates": {"about": "Estimates as (kT/h) exp(−barrier/kT), with any zero-point term above, and with no entropy or tunnelling. They are for atoms that already lie as at that end, so the supply of a reactant isn't in them. A barrier under 0.15 eV has none, nor has a path with no top between its ends, or an end that is held or that lies over a dip. The isotope ratio is from the harmonic partition functions of the modes above. An error of 0.1 eV is a factor of 18 at 125 °C, and of 6 at 400 °C.", "forward at 125 °C": {"log10_per_second": {"HSE06": 0.3, "HISS": -1.9, "r²SCAN": 0.7}, "spread_in_decades": 2.6, "rate_over_that_with_D_for_every_moving_H": 2.3}, "forward at 400 °C": {"log10_per_second": {"HSE06": 5.7, "HISS": 4.4, "r²SCAN": 5.9}, "spread_in_decades": 1.5, "rate_over_that_with_D_for_every_moving_H": 1.8}, "reverse at 125 °C": {"log10_per_second": {"HSE06": 3.9, "HISS": 2.9, "r²SCAN": 4.6}, "spread_in_decades": 1.7, "rate_over_that_with_D_for_every_moving_H": 2.3}, "reverse at 400 °C": {"log10_per_second": {"HSE06": 7.8, "HISS": 7.2, "r²SCAN": 8.3}, "spread_in_decades": 1.1, "rate_over_that_with_D_for_every_moving_H": 2.0}}, "electrons_in_HSE06": {"gap of Si, eV": 1.13, "start": {"iao_charges": {"H238": -0.1, "H239": -0.13, "Si4": 0.92, "Si5": 1.07, "Si12": 0.13}}, "top": {"iao_charges": {"H238": -0.02, "H239": 0.14, "Si4": 0.76, "Si5": 1.06, "Si12": -0.13}}, "end": {"iao_charges": {"H238": 0.02, "H239": 0.08, "Si4": 0.83, "Si5": 1.07, "Si12": -0.15}}}, "ends_in_HSE06": {"start": [{"atom": "H238", "bonds_angstrom": {"Si4": 1.476}}, {"atom": "H239", "bonds_angstrom": {"Si4": 1.603, "Si12": 1.605}, "bond_angles_degrees": [136.1]}, {"atom": "Si4", "bonds_angstrom": {"H238": 1.476, "O117": 1.6, "H239": 1.603, "Si11": 2.285}, "bond_angles_degrees": [91.8, 102.5, 108.4, 114.0, 114.4, 121.1]}, {"atom": "Si5", "bonds_angstrom": {"O123": 1.617, "O116": 1.645, "Si13": 2.324, "Si12": 2.372}, "bond_angles_degrees": [100.6, 100.9, 109.2, 109.5, 109.8, 125.9]}, {"atom": "Si12", "bonds_angstrom": {"H239": 1.605, "Si18": 2.345, "Si23": 2.355, "Si5": 2.372}, "bond_angles_degrees": [86.9, 104.8, 110.5, 115.3, 116.2, 118.4]}], "end": [{"atom": "H238", "bonds_angstrom": {"H239": 0.766}}, {"atom": "H239", "bonds_angstrom": {"H238": 0.766}}, {"atom": "Si4", "bonds_angstrom": {"O117": 1.594, "Si12": 2.287, "Si11": 2.294}, "bond_angles_degrees": [109.2, 110.9, 130.5]}, {"atom": "Si5", "bonds_angstrom": {"O123": 1.622, "O116": 1.649, "Si13": 2.33, "Si12": 2.382}, "bond_angles_degrees": [100.0, 103.6, 108.5, 108.8, 109.9, 125.0]}, {"atom": "Si12", "bonds_angstrom": {"Si4": 2.287, "Si23": 2.354, "Si18": 2.37, "Si5": 2.382}, "bond_angles_degrees": [90.2, 106.3, 109.3, 113.9, 115.0, 120.9]}]}, "near_atoms_in_HSE06_angstrom": {"start": {"H239": [-0.18, -0.04, 0.9], "H238": [-0.91, -1.03, -0.95], "Si4": [-1.58, -0.46, 0.24], "Si12": [0.37, 1.21, 1.74], "O117": [-2.29, 0.95, -0.01], "O181": [1.02, 0.72, -2.51], "Si5": [1.8, 2.37, 0.25], "O116": [2.81, 1.17, -0.22], "Si23": [1.6, -0.35, 3.01], "O202": [-1.8, 0.42, -3.01], "O123": [1.33, 3.21, -1.06], "Si11": [-2.69, -1.8, 1.72], "Si15": [2.95, -1.68, 1.59], "Hf211": [-0.36, 1.9, -3.32], "O125": [1.98, -3.14, -1.13], "Si8": [3.9, -0.07, 0.1], "Si18": [-1.26, 2.43, 2.91], "Si1": [-3.58, 1.99, 0.12], "O197": [0.18, -2.69, -3.23], "Hf179": [-1.2, -1.39, -3.89], "O134": [-2.29, -2.65, -2.78], "Si19": [-4.02, -0.33, 2.95], "O118": [-2.57, -4.34, 0.01], "Si13": [2.89, 3.8, 1.73], "O152": [3.52, 2.49, -2.82], "Si31": [2.97, 1.04, 4.3], "Hf169": [2.19, 4.08, -2.71], "Si26": [0.12, 3.71, 4.35]}, "top, those over 0.1 Å from the start": {"H239": [0.0, 0.0, 0.0], "H238": [-0.57, -0.78, -0.56], "Si4": [-1.48, -0.18, 0.62], "Si12": [0.26, 1.11, 1.65], "O117": [-2.39, 0.93, -0.08]}, "end, those over 0.1 Å from the start": {"H239": [-0.22, -0.7, -0.97], "H238": [-0.7, -1.28, -0.8], "Si4": [-1.46, -0.07, 0.8], "Si12": [0.28, 1.13, 1.66], "O117": [-2.41, 0.9, -0.03]}}, "other_routes_in_r²SCAN": ["Its top lies 0.01 eV over the given one's.", "Its top lies 0.15 eV over the given one's."], "run_times": ["r²SCAN relaxation in our DFT code (237 atoms): 120 s on 16 vCPUs (AMD EPYC).", "r²SCAN single point with a search for lower states in our DFT code, 5 runs (236 to 238 atoms): 243 to 443 s each on 16 vCPUs (AMD EPYC, Intel Xeon 6975P-C).", "sketches of the reaction's routes from a model of springs: 2 s on 2 vCPUs (AMD EPYC).", "searches for saddles and their ends with a learned potential, and not DFT (238 atoms): 21 s on one shared H100.", "r²SCAN single point in our DFT code, 4 runs (238 atoms): 50 to 71 s each on 16 vCPUs (AMD EPYC).", "r²SCAN relaxation of a reaction's end in our DFT code, 9 runs (236 to 238 atoms): 150 to 241 s each on 16 vCPUs (AMD EPYC, Intel Xeon).", "r²SCAN elastic band in our DFT code, 3 runs (238 atoms): 994 to 1,340 s each on 16 vCPUs (AMD EPYC).", "HSE06 relaxation in our DFT code (237 atoms): 712 s on 16 vCPUs (AMD EPYC).", "HSE06 single point with a search for lower states in our DFT code (237 atoms): 1,194 s on 32 vCPUs (AMD EPYC).", "HSE06 relaxation of a reaction's end in our DFT code, 2 runs (238 atoms): 796 to 1,232 s each on 16 vCPUs (AMD EPYC 9755, Intel Xeon).", "HSE06 elastic band in our DFT code (238 atoms): 131 s on one H100.", "HSE06 single point with a search for lower states in our DFT code, 3 runs (238 atoms): 61 to 62 s each on one H100.", "HSE06 relaxation of a reaction's end in our DFT code (236 atoms): 31 s on one H200.", "HSE06 single point with a search for lower states in our DFT code (236 atoms): 48 s on one H200.", "HISS single point with a search for lower states in our DFT code, 2 runs (238 atoms): 79 s each on one H100.", "HISS single point with a search for lower states in our DFT code, 2 runs (237 to 238 atoms): 1,241 to 1,365 s each on 32 vCPUs (AMD EPYC).", "HISS single point with a search for lower states in our DFT code (236 atoms): 65 s on one H200.", "r²SCAN displacements of hydrogen in our DFT code, 3 runs (238 atoms): 473 to 1,196 s each on 16 vCPUs (AMD EPYC, Intel Xeon)."]}